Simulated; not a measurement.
{"formula": "Sr2YAgSe4", "space_group": "P2/m", "property": "electric field gradients and quadrupole couplings", "method": {"name": "r²SCAN+rVV10", "program": "dft", "known_error": "In our tests on 74 crystals, 83 quadrupole couplings of various elements lay typically 10% from the measured ones, and within 25% four times in five, though small ones can be far off."}, "notes": ["The gradients are for atoms at rest. Vzz is the tensor's principal value of largest size. A coupling is the size of eQVzz/h, for the isotope's tabulated quadrupole moment Q (Stone, IAEA, INDC(NDS)-0833, 2021). A site's number counts its element's sites in the structure's order.", "The remaining notes are on the crystal's structure and ground state.", "r²SCAN+rVV10 puts Cu's and Ag's filled d levels too high, so such a compound's gap is typically 0.6 to 1.1 eV too narrow, and can close."], "caution": "Some of these results are doubtful; see the notes after them.", "values": {"sites": {"Ag": {"Vzz_1e21_V_per_m2": 3.29, "asymmetry": 0.08}, "Sr1": {"Vzz_1e21_V_per_m2": 0.8, "asymmetry": 0.87, "Vzz_axis": "along b", "isotope": "87Sr", "quadrupole_coupling_size_MHz": 5.89, "highest_NQR_line_MHz": 0.918}, "Sr2": {"Vzz_1e21_V_per_m2": -1.19, "asymmetry": 0.75, "Vzz_axis": "at 46° to its shortest bond (to Se)", "isotope": "87Sr", "quadrupole_coupling_size_MHz": 8.77, "highest_NQR_line_MHz": 1.39}, "Y": {"Vzz_1e21_V_per_m2": -3.24, "asymmetry": 0.5}, "Se1": {"Vzz_1e21_V_per_m2": -3.39, "asymmetry": 0.6}, "Se2": {"Vzz_1e21_V_per_m2": -1.32, "asymmetry": 0.61}}}, "structure": {"cell": {"a": 7.297, "b": 4.254, "c": 7.368, "beta": 109.83}, "sites": [["Ag", "1a", 0, 0, 0], ["Sr", "1e", 0.5, 0.5, 0], ["Sr", "1g", 0.5, 0, 0.5], ["Y", "1f", 0, 0.5, 0.5], ["Se", "2m", 0.2319, 0, 0.7361], ["Se", "2n", 0.2276, 0.5, 0.249]], "relaxed_in": "r²SCAN+rVV10", "starting_structure": "a calculated one from the Alexandria database"}, "ground_state": {"method": "r²SCAN+rVV10", "program": "dft", "energy_above_hull_meV_per_atom": 77, "magnetic_order": "none"}, "notes_on_the_results": {"notes": ["Where the asymmetry is near 1, Vzz's sign and axis say little."]}, "run_times": {"this_property": ["r²SCAN+rVV10 single point with electric field gradients (8 atoms, 180 k-points): 24 s on 4 vCPUs (AMD EPYC)."]}}